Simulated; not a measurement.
{"series": "Loss of H from AlHₙF₃₋ₙ as a radical, in the gas", "what_changes": "the number of H ligands, n", "about": "These values are gathered from the members' own records, and the series may have further members that aren't given here. A pair of members is compared in the methods that have both. The methods disagree on it if two put it in opposite orders, each by more than any stated margin, and it's otherwise too close to tell if one is within that margin. Signs are counted likewise. A percentage is null where the mean size is within the margin. Agreement between methods doesn't show that they're right.", "quantities": [{"quantity": "the reaction's enthalpy at 298 K, in kJ/mol", "methods_and_checks": ["Single points, in Gaussian bases, on PBE0-D3(BJ) structures, with shared vibrational and spin–orbit terms. CCSD(T) is in a triple-zeta basis, with MP2's correction to quadruple zeta. A member may never have been made. The check that follows covers only the members that are marked as within it. On 36 measured main-group bond enthalpies (nearly all to H, halogens or alkyls, and none of them to Ga or In), ωB97M-V is off by a mean of 10 kJ/mol (3.1%), and passes the marks that were set beforehand."], "members": [{"member": "AlHF2", "ωB97M-V": 365.7, "PBE0-D3(BJ)": 339.2, "r²SCAN-D4": 342.0, "ωB97M(2)": 355.3, "CCSD(T)": 360.9}, {"member": "AlH2F", "ωB97M-V": 358.6, "PBE0-D3(BJ)": 332.9, "r²SCAN-D4": 336.4, "ωB97M(2)": 354.5, "CCSD(T)": 355.8}, {"member": "AlH3", "ωB97M-V": 359.7, "PBE0-D3(BJ)": 333.3, "r²SCAN-D4": 337.1, "ωB97M(2)": 356.1, "CCSD(T)": 354.6}], "agreement": {"margin": 4.0, "all methods": {"on_each_member's_sign": {"agree": 3, "disagree": 0}, "on_each_pair's_order": {"agree": 0, "disagree": 0, "too_close_to_tell": 3}}, "PBE0-D3(BJ) against ωB97M-V": {"on_each_member's_sign": {"agree": 3, "disagree": 0}, "on_each_pair's_order": {"agree": 2, "disagree": 0, "too_close_to_tell": 1}, "mean_difference": -26.2, "mean_absolute_difference_as_percent_of_the_mean_size": 7.3, "mean_absolute_difference_in_changes_between_members_as_percent_of_their_mean_size": 11.3}, "r²SCAN-D4 against ωB97M-V": {"on_each_member's_sign": {"agree": 3, "disagree": 0}, "on_each_pair's_order": {"agree": 2, "disagree": 0, "too_close_to_tell": 1}, "mean_difference": -22.8, "mean_absolute_difference_as_percent_of_the_mean_size": 6.3, "mean_absolute_difference_in_changes_between_members_as_percent_of_their_mean_size": 21.1}, "ωB97M(2) against ωB97M-V": {"on_each_member's_sign": {"agree": 3, "disagree": 0}, "on_each_pair's_order": {"agree": 0, "disagree": 0, "too_close_to_tell": 3}, "mean_difference": -6.03, "mean_absolute_difference_as_percent_of_the_mean_size": 1.7, "mean_absolute_difference_in_changes_between_members_as_percent_of_their_mean_size": 95.8}, "CCSD(T) against ωB97M-V": {"on_each_member's_sign": {"agree": 3, "disagree": 0}, "on_each_pair's_order": {"agree": 2, "disagree": 0, "too_close_to_tell": 1}, "mean_difference": -4.23, "mean_absolute_difference_as_percent_of_the_mean_size": 1.2, "mean_absolute_difference_in_changes_between_members_as_percent_of_their_mean_size": 32.4}}}, {"quantity": "the length of the bond that breaks, in Å", "methods_and_checks": ["Relaxed in PBE0-D3(BJ), in the DFT code. On 33 measured gas-phase bond lengths, PBE0-D3(BJ) is off by a mean of 0.009 Å (0.5%), and passes the marks that were set beforehand."], "members": [{"member": "AlHF2", "PBE0-D3(BJ)": 1.557}, {"member": "AlH2F", "PBE0-D3(BJ)": 1.574}, {"member": "AlH3", "PBE0-D3(BJ)": 1.584}]}]}